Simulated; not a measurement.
{"formula": "C8H7N3O", "space_group": "P2_1/c", "property": "refractive index and optical absorption", "method": {"name": "r²SCAN+rVV10 by independent particles, moved to HSE06's gap, without excitons, local fields, phonons or spin–orbit coupling", "program": "dft", "known_error": "In our tests on three crystals of molecules or rare-gas atoms the refractive index was 6 to 9% too high, partly because their relaxed cells are denser than the measured ones."}, "notes": ["Local fields, which are strong in a molecule or a molecular ion, would lower the index most along its bonds, and can halve the birefringence, though they hardly changed a carbonate's.", "The onsets rest on HSE06's gap, which is too narrow in such crystals, and leave out excitons, which lower a real edge and so take back much of that error, or reverse it. In our two tests, that gap lay 0.3 and 0.4 eV above the measured edge of absorption.", "Coordinates of k are in the reciprocal axes of the conventional cell.", "The remaining notes are on the crystal's structure and ground state.", "In a crystal of molecules, the gap in r²SCAN+rVV10 was typically 35 to 45% narrower than by G₀W₀ in our tests."], "structure": {"cell": {"a": 5.637, "b": 6.907, "c": 18.557, "beta": 102.61}, "sites": [["C", "4e", 0.0288, 0.1999, 0.1812], ["C", "4e", 0.0829, 0.7201, 0.0435], ["C", "4e", 0.0948, 0.1626, 0.2565], ["C", "4e", 0.1868, 0.1526, 0.136], ["C", "4e", 0.2791, 0.2458, 0.016], ["C", "4e", 0.3206, 0.0791, 0.2866], ["C", "4e", 0.4082, 0.0627, 0.1651], ["C", "4e", 0.4742, 0.0272, 0.2401], ["H", "4e", 0.0264, 0.7039, 0.2081], ["H", "4e", 0.1423, 0.7303, 0.8423], ["H", "4e", 0.2383, 0.6867, 0.0873], ["H", "4e", 0.2878, 0.1054, 0.389], ["H", "4e", 0.3538, 0.0411, 0.7362], ["H", "4e", 0.4752, 0.256, 0.5333], ["H", "4e", 0.4711, 0.5204, 0.3704], ["O", "4e", 0.3988, 0.0444, 0.3593], ["N", "4e", 0.107, 0.7247, 0.4774], ["N", "4e", 0.1271, 0.2033, 0.0602], ["N", "4e", 0.1511, 0.2061, 0.4496]], "relaxed_in": "r²SCAN+rVV10", "starting_structure": "a measured one from the Crystallography Open Database"}, "values": {"refractive_index_at_long_wavelengths": 1.81, "electronic_permittivity": 3.29, "refractive_index_at_589_nm": 1.87, "refractive_index_at_589_nm_by_polarisation": {"along b": 1.59, "at 5° from a": 1.87, "nearly perpendicular to the ab plane": 2.12}, "birefringence_at_long_wavelengths": 0.457, "birefringence_at_589_nm": 0.53, "abbe_number": 18, "onset_of_direct_absorption_at_1_per_μm_eV": 4.3, "onset_above_band_gap_eV": 0.06, "onset_of_direct_absorption_at_10_per_μm_eV": 4.31, "direct_absorption_at_589_nm_per_μm": 0, "efficiency_of_an_ideal_solar_cell_0.5_μm_thick_by_direct_absorption_percent": 0.0}, "ground_state": {"method": "r²SCAN+rVV10", "program": "dft", "energy_above_hull_meV_per_atom": 235, "magnetic_order": "none"}, "notes_on_the_results": {"notes": ["Every transition is moved up by 0.82 eV, which makes the least direct gap 4.30 eV, as in HSE06. The band gap in HSE06 is 4.24 eV, and without phonons nothing is absorbed between the two.", "The transition across r²SCAN+rVV10's least direct gap, at a point near k = (0.11, 0.22, −0.33), is weak: its Kane energy 2|p|²/m is 0.53 eV, as a mean over polarisations. The first transition at that point whose mean Kane energy is 1 eV or more lies 0.09 eV higher. But absorption is strong just above that gap, so the transition across the least direct gap doesn't describe the edge.", "The polarisations' onsets lie close together: their spread, from where one reaches 1 per μm to where all do, is 0.02 eV.", "Up to 11 eV, the mean ε₂, smoothed by 0.1 eV, has 5 peaks, of which the lowest in energy and the most prominent are 4.5 at 4.5 eV, 5.1 at 6.2 eV, 2.2 at 7.5 eV and 2.2 at 8.5 eV.", "The remaining notes are on the crystal's structure and ground state.", "Its volume ends 7% smaller than in the measured structure from which it began. The calculation leaves out thermal and zero-point expansion."]}, "run_times": {"this_property": ["HSE06 single point with band energies (76 atoms, 12 k-points, bands at 9 k-points): 60 s on 32 vCPUs (Intel Xeon).", "r²SCAN+rVV10 single point with independent-particle optics (76 atoms, 24 k-points, 12-point k-mesh for the optics, 296 bands, k·p interpolation between the k-points): 24 s on 16 vCPUs (AMD EPYC).", "r²SCAN+rVV10 single point with independent-particle optics (76 atoms, 24 k-points, 1 k-point for the optics, 104 empty bands): 51 s on 16 vCPUs (Intel Xeon).", "Together these used 52 vCPU-minutes."]}}